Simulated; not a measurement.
{"formula": "Ca6Mg3In", "space_group": "P2_1/m", "property": "electric field gradients and quadrupole couplings", "method": {"name": "r²SCAN", "program": "dft", "known_error": "In our tests on 74 crystals, 83 quadrupole couplings of various elements lay typically 10% from the measured ones, and within 25% four times in five, though small ones can be far off."}, "notes": ["The gradients are for atoms at rest. Vzz is the tensor's principal value of largest size. A coupling is the size of eQVzz/h, for the isotope's tabulated quadrupole moment Q (Stone, IAEA, INDC(NDS)-0833, 2021). A site's number counts its element's sites in the structure's order.", "Spin–orbit coupling is left out, which can move the gradients at and beside In. In our tests it moved some heavy elements' by next to nothing, and Bi's in Bi₂Se₃ by over half."], "caution": "Some of these results are doubtful; see the notes after them.", "structure": {"cell": {"a": 9.819, "b": 5.674, "c": 12.235, "beta": 107.53}, "sites": [["Ca", "2e", 0.027, 0.25, 0.405], ["Ca", "2e", 0.2727, 0.25, 0.9952], ["Ca", "2e", 0.3496, 0.25, 0.3069], ["Ca", "2e", 0.4207, 0.25, 0.6147], ["Ca", "2e", 0.6439, 0.25, 0.1799], ["Ca", "2e", 0.8653, 0.25, 0.8212], ["Mg", "2e", 0.1335, 0.25, 0.7089], ["Mg", "2e", 0.7402, 0.25, 0.5187], ["Mg", "2e", 0.9478, 0.25, 0.1076], ["In", "2e", 0.5705, 0.25, 0.8838]], "relaxed_in": "r²SCAN", "starting_structure": "a calculated one from the Alexandria database"}, "values": {"sites": {"Ca1": {"Vzz_1e21_V_per_m2": 0.19, "asymmetry": 0.45, "isotope": "43Ca", "quadrupole_coupling_size_MHz": 0.184, "highest_NQR_line_MHz": 0.039}, "Ca2": {"Vzz_1e21_V_per_m2": -0.89, "asymmetry": 0.55, "isotope": "43Ca", "quadrupole_coupling_size_MHz": 0.873, "highest_NQR_line_MHz": 0.181}, "Ca3": {"Vzz_1e21_V_per_m2": -0.94, "asymmetry": 0.71, "isotope": "43Ca", "quadrupole_coupling_size_MHz": 0.927, "highest_NQR_line_MHz": 0.188}, "Ca4": {"Vzz_1e21_V_per_m2": -0.88, "asymmetry": 0.94, "isotope": "43Ca", "quadrupole_coupling_size_MHz": 0.865, "highest_NQR_line_MHz": 0.168}, "Ca5": {"Vzz_1e21_V_per_m2": -0.29, "asymmetry": 0.41, "isotope": "43Ca", "quadrupole_coupling_size_MHz": 0.281, "highest_NQR_line_MHz": 0.059}, "Ca6": {"Vzz_1e21_V_per_m2": -1.16, "asymmetry": 0.41, "isotope": "43Ca", "quadrupole_coupling_size_MHz": 1.14, "highest_NQR_line_MHz": 0.24}, "Mg1": {"Vzz_1e21_V_per_m2": 0.68, "asymmetry": 0.35, "isotope": "25Mg", "quadrupole_coupling_size_MHz": 3.26, "highest_NQR_line_MHz": 0.957}, "Mg2": {"Vzz_1e21_V_per_m2": -0.3, "asymmetry": 0.64, "isotope": "25Mg", "quadrupole_coupling_size_MHz": 1.45, "highest_NQR_line_MHz": 0.408}, "Mg3": {"Vzz_1e21_V_per_m2": 0.38, "asymmetry": 0.57, "isotope": "25Mg", "quadrupole_coupling_size_MHz": 1.83, "highest_NQR_line_MHz": 0.52}, "In": {"Vzz_1e21_V_per_m2": 5.02, "asymmetry": 0.86, "Vzz_axis": "at 54° to its shortest bond (to Ca)", "isotope": "115In", "quadrupole_coupling_size_MHz": 93.7, "highest_NQR_line_MHz": 14.6}}}, "ground_state": {"method": "r²SCAN", "program": "dft", "energy_above_hull_meV_per_atom": 52, "magnetic_order": "none"}, "notes_on_the_results": {"notes": ["By Löwdin's projections, In's p orbital along the axis of Vzz holds 1.02 electrons, and the two across it 1.04 each on average. These counts move charge from anions to cations, so they compare only between sites with like neighbours, and to about 0.03 electron. In our tests an imbalance of under 0.2 electron followed the gradient poorly.", "At Ca1, Ca2, Ca3, Ca4, Ca5, Ca6, Mg1, Mg2 and Mg3, a coarser mesh of k-points may change the gradient by up to a quarter, or by 0.04 × 10²¹ V/m² where it is small.", "Where the asymmetry is near 1, Vzz's sign and axis say little."]}, "run_times": {"this_property": ["r²SCAN single point with electric field gradients, 2 runs (20 atoms): 28 s (144 k-points) and 64 s (288 k-points) on 16 vCPUs (Intel Xeon).", "r²SCAN single point (20 atoms, 144 k-points): 53 s on 16 vCPUs (Intel Xeon).", "Together these used 39 vCPU-minutes."]}}